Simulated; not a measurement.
{"formula": "ScAsS3", "space_group": "Pnma", "property": "point defect", "of": {"defect": "Sc vacancy"}, "method": {"name": "r²SCAN+rVV10 supercell at one k-point, searched from several starting structures in PBEsol, corrected for its size, and set against HSE06's band edges", "program": "VASP 6.6.1, with our DFT code for the band edges and the permittivity, and pydefect 0.10.1 for the correction"}, "notes": ["Charges from +1 to −3 were calculated, in a supercell of 60 atoms whose images lie 9.5 Å apart. There, at one mean-value k-point, away from Γ, VASP relaxed 34 defect structures with PBEsol, and then, with r²SCAN+rVV10, the best at each charge that the defect held. A relaxation stops, often at its first step in the second functional, once it is predicted to gain under 4 meV more in the first or 8 meV in the second, and that gain is counted. One that runs out of steps may have up to 50 meV left. The size correction (after Kumagai and Oba) uses a static permittivity of 14 to 21 by axis.", "At a charge of −1 or above, the vacancy's holes can bond the anions around it in many ways. So further starting structures brought those anions together, or moved one towards the empty site. The most promising new structures, if any, were also relaxed in r²SCAN+rVV10, and count where it finds them clearly lower. A still lower one isn't ruled out.", "Only the nearest neighbours are listed, so longer bonds may be left out."], "caution": "Some of these results are doubtful; see the notes after them.", "values": {"host_band_gap_eV": 1.59, "stable_charges": [1, -1, -3], "further_charges_may_be_stable": true, "transition_levels": [{"charges": "+1/-1", "above_valence_band_eV": 0.86, "below_conduction_band_eV": 0.73}, {"charges": "-1/-3", "above_valence_band_eV": 1.2, "below_conduction_band_eV": 0.39}], "formation_energy_with_fermi_level_at_valence_band_top_eV": {"+1": 0.56, "-1": 2.28, "-3": 4.68}, "formation_energy_with_fermi_level_in_mid_gap_eV": 1.36, "growth_for_these_energies": {"favours_the_defect": "most", "chemical_potentials_from_elements_at_0_K_eV": {"Sc": -5.54}, "in_equilibrium_with": ["the phases into which the crystal would decompose, in its place", "elemental S", "solid Sc₂S₃ from the Materials Project"]}, "opposite_growth": {"chemical_potentials_from_elements_at_0_K_eV": {"Sc": -5.22}, "in_equilibrium_with": ["the phases into which the crystal would decompose, in its place", "solid As₂S₃ from the Materials Project", "solid Sc₂S₃ from the Materials Project", "solid As₄S₄ from the Materials Project"], "adds_to_formation_energy_eV": 0.31}}, "structure": {"cell": {"a": 9.532, "b": 3.614, "c": 12.889}, "sites": [["Sc", "4c", 0.1503, 0.25, 0.0364], ["As", "4c", 0.0607, 0.25, 0.639], ["S", "4c", 0.1624, 0.25, 0.478], ["S", "4c", 0.304, 0.25, 0.2062], ["S", "4c", 0.4926, 0.25, 0.6183]], "relaxed_in": "r²SCAN+rVV10", "starting_structure": "a calculated one from the Alexandria database"}, "ground_state": {"method": "r²SCAN+rVV10", "program": "our DFT code", "energy_above_hull_meV_per_atom": 48, "magnetic_order": "none"}, "notes_on_the_results": {"notes": ["Aligned by the mean electrostatic potential, HSE06's valence-band top lies 0.30 eV below r²SCAN+rVV10's, and its conduction-band bottom 0.26 eV above r²SCAN+rVV10's, whose gap is 1.03 eV with the supercell's settings. Unless it is said below, a deep level stays put while those edges move, so its depth changes by that edge's shift.", "The level (+1/−1) takes more than one electron at once (negative U), and there the charge 0 lies 0.70 eV higher by a hydrogen-like estimate. The level (−1/−3) is where those two charges cross, but the charge −2 may be stable between them, since its hole might trap itself in so polar a crystal, and no distortion that would trap it was calculated. The charge of −1 may not be stable at all, since the state at a charge of −2 may lie lower.", "At a charge of −3, its 6 nearest S (at first 2.50 to 2.65 Å away) move about 0.05 Å outwards. At a charge of −1, its 6 nearest S (at first 2.50 to 2.65 Å away) move by up to 0.3 Å outwards and 0.8 Å inwards, and two S have formed a bond of 2.09 Å. At a charge of +1, one S atom nearby moves 1.9 Å towards the site, and then has 2 S at 2.08 Å.", "These energies put the crystal 48 meV per atom above its competing phases of other formulas, so it is taken as level with them, which narrows the chemical potentials' range or fixes them.", "These further numbers aren't settled. With a calculated band mass of 1.1 free-electron masses, a hydrogen-like model would bind the hole at a charge of −2 by roughly 0.55 eV, though it doesn't hold for so tight an orbit.", "With the Fermi level less than 0.03 eV below the conduction-band bottom its energy is below zero, so it would form until it had pushed the Fermi level back.", "The remaining notes are on the crystal's structure and ground state.", "At its size, the gap in r²SCAN+rVV10 is typically 20 to 40% too narrow, by our tests, and can be under half the real one."], "on_the_method": {"known_error": "This sort of defect wasn't checked systematically, but donors' levels deeper than 0.1 eV were 0.4 eV from measured ones on average, and anion vacancies' 0.6 eV; formation energies were 0.5 eV off for Schottky and Frenkel pairs, nearly all in halides, and a like calculation of neutral oxygen vacancies was 0.8 eV off."}}, "run_times": {"this_property": ["Our DFT code, r²SCAN single point, 2 runs (20 atoms): 14 s (20 k-points) and 29 s (84 k-points) on 4 vCPUs (AMD EPYC).", "Our DFT code, r²SCAN single point with band energies (20 atoms, 20 k-points, bands at 66 k-points): 11 s on 16 vCPUs (AMD EPYC).", "Our DFT code, r²SCAN single point with band energies, 5 runs (20 atoms): from 13 s (20 k-points, bands at 5 k-points) to 19 s (20 k-points, bands at 14 k-points) on 4 vCPUs (AMD EPYC), summing to 83 s.", "Our DFT code, HSE06 single point with band energies (20 atoms, 48 k-points, bands at 2 k-points): 2.0 min on 32 vCPUs (AMD EPYC).", "Our DFT code, r²SCAN DFPT Γ-point phonons, permittivity and Born charges with their ground state (20 atoms, 60 k-points, further k-points of its own for the field's response): 2.6 min on 16 vCPUs (AMD EPYC).", "pydefect, finite-size charge corrections, 35 runs: 2 to 4 s each on 4 vCPUs, summing to 79 s.", "Its runs, timed or not, include those on the perfect crystal, and any on an element, but not those behind its hull of competing phases."]}}